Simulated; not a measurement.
{"property": "XPS core-level shifts at a defect", "host": "monoclinic HfO₂", "formula": "HfO2", "space_group": "P2_1/c", "defect": "S on a site of O next to a vacancy of O", "symbol": "S_O–v_O(+2)", "charge": 2, "series": ["Core-level shifts of S in monoclinic HfO₂", "Core-level shifts of the host's atoms around a guest on a site of O next to a vacancy of O in monoclinic HfO₂"], "method": "Every value is calculated by DFT, and not measured, in the plane-wave PAW program VASP 6.6.1. The cell has 144 sites, on a lattice from r²SCAN in our DFT code, with one mean-value k-point, a cutoff of 410 eV and the PAW files Hf_sv_GW, O and S_GW. The start is the lowest state of this charge in an earlier search of many sites, shapes and spins, in r²SCAN and HSE06. Its relaxation is in the meta-GGA r²SCAN, as a closed shell. That state's bonds, charges and core levels are used to choose at most three atoms, within 5.5 Å of the defect. On that structure, r²SCAN, the screened hybrid HSE06 and the GGA PBEsol give each one's binding energy as the difference of two total energies (ΔSCF), without and with a whole core hole. Its electron leaves the cell, the valence electrons relax, and the atoms and the other core electrons are held. The hole has no spin, and there is no spin–orbit coupling. Such an energy holds a constant of the PAW file, so only its shift is given, from a reference in the same supercell. Our own code aligns each cell with the perfect one by its far atoms' core levels, and takes out the potential of a charged defect's images, as Kumagai and Oba's point charges (Phys. Rev. B 89, 195205) in the crystal's calculated static permittivity. Bader charges are from critic2, with the smooth valence density summed in the whole density's basins, so they can differ from all-electron ones. The warm-ups start from neutral atoms' density, which in a charged cell draws a harmless warning from VASP's mixer (BRMIX).", "definitions": "A positive shift is to a higher binding energy. It's that between two peaks of one sample, with one Fermi level, in the limit of few defects. A defect that moves the Fermi level also moves all the peaks together, which isn't counted. A charged defect's own potential is counted, with no screening by free carriers or by a nearby defect of the other sign. The initial-state part is from the Kohn–Sham core level in the ground state, and the screening part is the rest, which is negative where the electrons screen the hole better than at the reference. The final state is the one that an SCF with a closed shell reached, and there are no satellites, widths or intensities. Few atoms lie beside a dilute defect, so a shift doesn't show that its peak could be seen. A small v is a vacancy.", "lab_check": "This method missed its lab check, whose mark was a mean miss of 25%. On 36 shifts of a host's atom with one or two known bonds changed, r²SCAN's mean miss was 0.63 eV, or 56% of the measured shifts' mean size (59% in HSE06 and 52% in PBEsol). Of the 34 that were measured at 0.3 eV or more, it gave 33 the right sign and 1 almost no shift, but it gave the smaller shift of Si–H in silicon the wrong sign. All are lines of O, C, Si, Ge or As, so no metal's line was checked, and none was measured at a lone defect in a bulk crystal. They are of the same bond at a surface, at an interface or in a film, where its strain, screening and charge differ. Our shift was too large in 13 of the 14 where our defect was charged (mostly O–H), and too small in 15 of the 22 where it was neutral. On 6 shifts between two forms of a guest, mostly in heavily doped or implanted samples, r²SCAN's mean miss was 2.55 eV (89%), with every sign right. Most of that miss is from two shifts in SiO₂ between forms of opposite charge, which it made about 2.5 times too large.", "known_error": "In our tests in r²SCAN, a cell about twice as large moved 35 shifts at 16 charged defects by a mean 0.02 eV (1.5% of their mean size) and at most 0.08, and 12 shifts at 6 neutral ones by a mean 0.04 eV (6%) and at most 0.15, at a deep defect in silicon. A cutoff of 600 eV with harder PAW files for the light elements moved 20 shifts by a mean 0.01 eV (0.7%). Like atoms' core levels in the perfect cells differ by up to 0.04 eV, and mostly by under 0.01, so a shift of under 0.1 eV means little. Searching 61 defects again, with three times the random moves, found a lower state at 7 of their 183 stable charges (4%).", "notes": ["In our tests on a few gas molecules, the frozen core of this PAW file for S made S 2p shifts about 6% larger than all-electron ΔSCF's in PySCF.", "In our tests on a few gas molecules, this PAW file for Hf, with its frozen core, made Hf 4f shifts from the HfO₂ molecule's line about 0.3 eV (19%) larger than all-electron ΔSCF's in PySCF."], "lines": [{"line": "S 2p", "atom": "S1", "which": "the defect's own S", "neighbours_in_r²SCAN": "4 Hf at 2.43 to 2.71 Å and 6 O at 2.64 to 3.13 Å", "Bader_charge_in_r²SCAN_e": -1.17, "against": "the line of S_O(0) in the same crystal", "shift_eV": {"r²SCAN": 1.0, "HSE06": 1.02, "PBEsol": 0.94}, "agreement_between_methods": "The three methods agree on the sign. They span 0.08 eV, or 8% of their mean size.", "parts_in_r²SCAN_eV": {"initial_state": 1.04, "screening": -0.04}, "alignment_and_images_included_in_r²SCAN_eV": 0.35, "reference_sites_in_r²SCAN": [{"neighbours": "5 Hf at 2.37 to 3.18 Å and 8 O at 2.68 to 3.00 Å", "Bader_charge_e": -1.11}]}, {"line": "Hf 4f", "atom": "Hf6", "which": "the Hf whose bonds the defect changes most, or one of several such, which is on or near a site of its own, 2.3 Å from the nearest part of the defect", "neighbours_in_r²SCAN": "5 O at 2.02 to 2.17 Å and 1 S at 2.43 Å", "Bader_charge_in_r²SCAN_e": 2.53, "against": "the line of Hf in the perfect crystal", "shift_eV": {"r²SCAN": 0.38, "HSE06": 0.42, "PBEsol": 0.38}, "agreement_between_methods": "The three methods agree on the sign. They span 0.04 eV, or 10% of their mean size.", "parts_in_r²SCAN_eV": {"initial_state": 0.52, "screening": -0.14}, "alignment_and_images_included_in_r²SCAN_eV": 0.41, "reference_sites_in_r²SCAN": [{"neighbours": "7 O at 2.04 to 2.25 Å", "Bader_charge_e": 2.65}]}, {"line": "O 1s", "atom": "O7", "which": "of the O at and around the defect, the one with the largest initial-state shift, which is on or near a site of its own, 2.3 Å from the nearest part of the defect", "neighbours_in_r²SCAN": "4 Hf at 2.12 to 2.33 Å", "Bader_charge_in_r²SCAN_e": -1.37, "against": "the line of O on the same kind of site in the perfect crystal", "shift_eV": {"r²SCAN": 0.81, "HSE06": 0.83, "PBEsol": 0.76}, "shift_from_the_mean_line_of_all_its_sites_eV": {"r²SCAN": 1.05, "HSE06": 1.09, "PBEsol": 0.99}, "agreement_between_methods": "The three methods agree on the sign. They span 0.07 eV, or 9% of their mean size.", "parts_in_r²SCAN_eV": {"initial_state": 0.87, "screening": -0.06}, "alignment_and_images_included_in_r²SCAN_eV": 0.4, "reference_sites_in_r²SCAN": [{"is_this_atom's": true, "share": 0.5, "neighbours": "4 Hf at 2.14 to 2.25 Å", "Bader_charge_e": -1.35, "shift_from_the_mean_eV": 0.24}, {"share": 0.5, "neighbours": "3 Hf at 2.04 to 2.14 Å", "Bader_charge_e": -1.29, "shift_from_the_mean_eV": -0.24}]}], "structure_in_r²SCAN": {"shape": "One S lies between the sites, with 4 Hf at 2.43 to 2.71 Å and 6 O at 2.64 to 3.13 Å. A 3-fold site of O is empty, 1.36 Å from the S. A 3-fold site of O is empty, 1.67 Å from the S. The two empty sites are 2.79 Å apart. The empty site of O is of kind 2 of 2, which has 3 Hf at 2.04 to 2.14 Å in the perfect crystal. The empty site of O is of kind 2 of 2, which has 3 Hf at 2.04 to 2.14 Å in the perfect crystal.", "largest_force_eV_per_Å": 0.03, "triplet_above_the_closed_shell_at_this_structure_and_k_point_eV": 4.04, "nearest_and_most_shifted_atoms": {"columns": "atom, x, y and z (Å from the defect's middle), Bader charge (e), and initial-state shift (eV; Hf 4f, O 1s and S 2p) from its own site in the perfect crystal, or for one of the defect's own atoms from its reference", "rows": ["S1 0.133 0.306 0.242 -1.17 +1.04", "Hf2 1.547 -1.688 1.405 +2.59 +0.70", "Hf3 -1.556 1.052 1.947 +2.59 +0.46", "Hf4 2.048 1.422 -1.079 +2.59 +0.55", "Hf5 -0.640 1.004 -3.428 +2.62 +0.54", "Hf6 -1.213 -1.475 -0.721 +2.53 +0.52", "O7 -1.950 -0.210 -2.289 -1.37 +0.87", "O8 1.100 1.915 -2.908 -1.31 +0.61", "O9 -2.602 -0.182 0.336 -1.36 +0.51", "O10 -0.618 0.115 3.571 -1.31 +0.54", "O11 0.619 -2.357 -0.419 -1.30 +0.65", "O12 2.742 -0.119 0.227 -1.33 +0.28", "O13 0.207 -3.011 2.175 -1.30 +0.53", "O14 0.557 -0.565 -3.952 -1.31 +0.42", "O15 0.159 2.186 2.294 -1.28 +0.25", "O16 0.776 2.953 -0.475 -1.28 +0.28", "O17 -2.126 -2.804 0.505 -1.33 +0.82", "O18 -1.737 -2.786 -2.171 -1.33 +0.63", "O19 3.005 -2.790 0.461 -1.33 +0.60", "O20 -1.251 2.410 -4.761 -1.33 +0.60"]}, "references": {"S_O(0)": "One S lies 0.70 Å from a 3-fold site of O, with 4 Hf at 2.37 to 3.05 Å and 8 O at 2.68 to 3.00 Å. The site of O that holds S is of kind 2 of 2, which has 3 Hf at 2.04 to 2.14 Å in the perfect crystal."}, "primitive_cell_Å": ["5.1136 0.0000 -0.0068", "0.0000 5.1816 0.0000", "-0.8647 0.0000 5.2237"], "supercell_matrix": [[-1, 2, -1], [1, 2, 1], [2, -1, -1]], "nearest_image_Å": 12.4}, "run_times": ["r²SCAN relaxation in VASP, with core levels and a triplet's single point, 2 runs (143 to 144 atoms): 564 to 776 s each on 16 vCPUs (AMD EPYC, Intel Xeon).", "r²SCAN relaxation of the perfect cell in VASP, with core levels and Bader charges (144 atoms): 341 s on 16 vCPUs (AMD EPYC).", "r²SCAN single point in VASP, and its Bader charges in critic2, 3 runs (143 to 144 atoms): 241 to 348 s each on 16 vCPUs (AMD EPYC).", "r²SCAN single points without a core hole and with each, in VASP, from a semilocal warm-up, 4 runs (143 to 144 atoms): 305 to 1,471 s each on 16 vCPUs (AMD EPYC, Intel Xeon).", "HSE06 single point without a core hole, in VASP, from a semilocal warm-up, 3 runs (143 to 144 atoms): 1,096 to 1,734 s each on 16 vCPUs (AMD EPYC, Intel Xeon).", "HSE06 single point with a core hole, in VASP, from a semilocal warm-up, 7 runs (143 to 144 atoms): 1,098 to 1,684 s each on 16 vCPUs (AMD EPYC, Intel Xeon).", "PBEsol single points without a core hole and with each, in VASP, from a semilocal warm-up, 4 runs (143 to 144 atoms): 185 to 549 s each on 16 vCPUs (AMD EPYC).", "PBEsol single point without a core hole, in VASP, from a semilocal warm-up (144 atoms): 222 s on 16 vCPUs (AMD EPYC)."]}